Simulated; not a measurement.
{"formula": "C7H8N2S", "space_group": "P2_1/c", "property": "refractive index and optical absorption", "method": {"name": "r²SCAN+rVV10 by independent particles, moved to HSE06's gap, without excitons, local fields, phonons or spin–orbit coupling", "program": "dft", "known_error": "In our tests on three crystals of molecules or rare-gas atoms the refractive index was 6 to 9% too high, partly because their relaxed cells are denser than the measured ones."}, "notes": ["Local fields, which are strong in a molecule or a molecular ion, would lower the index most along its bonds, and can halve the birefringence.", "The onsets rest on HSE06's gap, which is too narrow in such crystals, and leave out excitons, which lower a real edge and so take back much of that error, or reverse it. In our two tests, that gap lay 0.3 and 0.4 eV above the measured edge of absorption.", "Coordinates of k are in the reciprocal axes of the conventional cell.", "The remaining notes are on the crystal's structure and ground state.", "In a crystal of molecules, the gap in r²SCAN+rVV10 was typically 35 to 45% narrower than by G₀W₀ in our tests."], "values": {"refractive_index_at_long_wavelengths": 1.83, "electronic_permittivity": 3.35, "refractive_index_at_589_nm": 1.89, "refractive_index_at_589_nm_by_polarisation": {"along b": 1.79, "at 4° from a": 1.86, "nearly perpendicular to the ab plane": 2.0}, "birefringence_at_long_wavelengths": 0.187, "birefringence_at_589_nm": 0.206, "abbe_number": 20, "onset_of_direct_absorption_at_1_per_μm_eV": 3.77, "onset_above_band_gap_eV": 0.02, "onset_of_direct_absorption_at_10_per_μm_eV": 3.9, "direct_absorption_at_589_nm_per_μm": 0, "efficiency_of_an_ideal_solar_cell_0.5_μm_thick_by_direct_absorption_percent": 0.4}, "structure": {"cell": {"a": 6.02, "b": 11.398, "c": 9.87, "beta": 90.68}, "sites": [["C", "4e", 0.0963, 0.0531, 0.316], ["C", "4e", 0.0873, 0.6253, 0.1541], ["C", "4e", 0.151, 0.0566, 0.1815], ["C", "4e", 0.1714, 0.6819, 0.2667], ["C", "4e", 0.3404, 0.1352, 0.7942], ["C", "4e", 0.3575, 0.7378, 0.7762], ["C", "4e", 0.3869, 0.1157, 0.6423], ["H", "4e", 0.1592, 0.636, 0.0546], ["H", "4e", 0.1843, -0.0007, 0.3892], ["H", "4e", 0.1927, 0.1893, 0.8098], ["H", "4e", 0.2802, 0.0083, 0.1311], ["H", "4e", 0.2402, 0.1315, 0.579], ["H", "4e", 0.3196, 0.0528, 0.8494], ["H", "4e", 0.4417, 0.0255, 0.6228], ["H", "4e", 0.4438, 0.7371, 0.5696], ["N", "4e", 0.4341, 0.698, 0.8914], ["N", "4e", 0.4582, 0.6973, 0.6629], ["S", "4e", 0.0221, 0.6466, 0.409]], "relaxed_in": "r²SCAN+rVV10", "starting_structure": "a measured one from the Crystallography Open Database"}, "ground_state": {"method": "r²SCAN+rVV10", "program": "dft", "energy_above_hull_meV_per_atom": 216, "magnetic_order": "none"}, "notes_on_the_results": {"notes": ["Every transition is moved up by 0.89 eV, which makes the least direct gap 3.74 eV, as in HSE06. That is also its band gap.", "The transition across r²SCAN+rVV10's least direct gap, at the zone-boundary point k = (0.5, 0, 0), is weak: its Kane energy 2|p|²/m is 0.12 eV, as a mean over polarisations. That is summed over the 3 transitions within about 0.03 eV of the lowest. The first transition at that point whose mean Kane energy is 1 eV or more lies 1.18 eV higher.", "Some polarisation reaches 1 per μm at 3.74 eV, and each has done so by 4.51 eV. But they don't all reach it at once until 4.67 eV.", "Up to 11 eV, the mean ε₂, smoothed by 0.1 eV, has 5 peaks, of which the lowest in energy and the most prominent are 1.3 at 4.1 eV, 4.8 at 4.9 eV, 3.5 at 5.4 eV and 2.5 at 7.6 eV."]}, "run_times": {"this_property": ["HSE06 single point with band energies (72 atoms, 16 k-points, bands at 4 k-points): 28 s on 32 vCPUs (AMD EPYC).", "r²SCAN+rVV10 single point with independent-particle optics (72 atoms, 36 k-points, 18-point k-mesh for the optics, 272 bands, k·p interpolation between the k-points): 71 s on 16 vCPUs (Intel Xeon).", "r²SCAN+rVV10 single point with independent-particle optics (72 atoms, 36 k-points, 1 k-point for the optics, 99 empty bands): 31 s on 16 vCPUs (AMD EPYC).", "Together these used 42 vCPU-minutes."]}}